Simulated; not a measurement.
{"subject": "A step of wet etching: the Zr–O bond of Zr(OH)₃–OZr(OH)₃, attacked in water by F⁻, with no further water molecules", "context": "The cluster is a free molecule that stands for one site of ZrO₂, with no lattice to hold it. A metal starts with at most four neighbours here, fewer than it has in many solids, and so may react far more easily than its film. Its levels include its uptake of water, which is taken to be fast, so they aren't like for like with a nonmetal's. It can take up only the case's own few waters, which it shares with any second metal, so it may still have too few. The etchant is met in ammonium fluoride and buffered HF. Clusters and etchants are crossed systematically, so this needn't be a workable etch, and one step's rate isn't a film's etch rate.", "cluster_smiles": "[OH][Zr]([OH])([OH])[O:2][Zr:1]([OH])([OH])[OH]", "etchant_smiles": "[F-:3]", "numbered_atoms": "1 is the centre, 2 leaves it, and 3 or an atom like it attacks. Protons on N, O, S and halogens are free to move, so the names are of the starting forms.", "total_charge": -1, "method": {"search": "A learned potential (OrbMol-v2), with a correction for the solvent that we fitted to DFT, searched at random for the complexes, intermediates and saddles, with protons passing directly or by way of the other molecules. It kept only paths on which the named etchant breaks the named bond, though a water may bind the centre too, and which leave the cluster's other bonds whole. So an attack by another of the molecules, on another bond or on a capping group may be faster. It also left out structures with a further bridge to a metal, which can be much lower. Most of that search ran on a quicker network that we taught to copy the potential, which then refined the lowest. A second search tried more of the waters on each metal, and other ways of sharing them and their protons, at the minima and saddles of the likelier paths, and a third did so again at those that then seemed to decide the barrier. DFT converged those that seemed clearly lower, and ωB97M-V chose among them. B3LYP-D4 binds each of a metal's ligands about 10 kJ/mol more weakly than ωB97M-V. That, and its liking for H₃O⁺, were then allowed for in choosing those forms, the paths and the side wells. All structures are closed shells, so no path by way of radicals, or of the solid's own electrons and holes, was searched.", "structures_and_vibrations": "B3LYP-D4 in PySCF, in a C-PCM continuum of water with SMD's radii (but at least 2 Å for metals), then converged the lowest candidates, followed each saddle downhill to both its ends by relaxations in short steps, and gave the vibrations, by differences of its forces. Its basis is def2-SVP on H to F, and def2-TZVP on heavier atoms without the main groups' f functions, with diffuse functions on N, chalcogens and halogens. Every structure, vibration and energy here is from DFT or beyond. ", "energies": "Final energies are single points by PySCF, in the def2-TZVPD basis with density fitting, in SMD's continuum of water at 25 °C, with SMD18's radii for Br and I and at least 2 Å for each metal. Elements past Kr have def2's scalar-relativistic core potentials, and there is no other relativity, no spin–orbit coupling and no counterpoise correction. The second continuum is C-PCM, with 1.2 times the van der Waals radii (1.32 Å for H, and at least 2.4 Å for metals) and no surface tensions. The values in a vacuum are on the same structures. There most ions with two or more negative charges don't bind their last electrons, which only the basis holds in. CCSD(T) is a composite estimate of its basis limit in a vacuum, with ωB97M-V's solvation energy added: Hartree–Fock in quadruple zeta, MP2's correlation extrapolated from triple and quadruple zeta (both by PySCF), and Psi4's DLPNO-CCSD(T) less its local MP2 in triple zeta, with its normal cut-offs, but for a tight one on pairs and looser ones on triples. The bases are jun-cc-pV(n+d)Z for H, B to F and Al to Cl, cc-pwCVnZ for the d block, and aug-cc-pwCVnZ less its highest diffuse shell for the heavier p block, with core potentials from Cu on. The d block's outer cores and the heavier p block's d shells are correlated, and other cores are frozen. On 14 small reactions of ours, the local approximation was 0.014 eV (0.6% of their mean size) from canonical CCSD(T) on average, and at most 0.04 eV (3%), and bound every complex a little too weakly.", "charges_and_bond_orders": "Charges, Wiberg's bond orders (both in intrinsic atomic orbitals) and frontier levels are ωB97M-V's in SMD. Atoms are numbered by their lines in that point's own structure, and angles are in degrees.", "free_energies": "A free energy adds to each method's energy the zero-point and thermal terms of a rigid rotor and harmonic oscillator, with Grimme's free-rotor entropy for soft modes, at 1 mol/L. Each state is the lowest arrangement that was found for it, with no symmetry number or entropy of conformers, so values are for one bond. Changes of conformer and of hydrogen bonds, the moves of protons away from an intermediate's centre or within the reactants' and products' complexes, and a metal's uptake of water are all taken to be fast.", "barriers_and_rates": "The barrier is the largest rise in free energy along the path, from the separate reactants, their complex, or any intermediate that is reached before that rise's top. B3LYP-D4, with estimated thermal terms, judges which minima off the path are so reached. But where such a minimum seemed deep enough to raise the barrier, and its way in lay within about 30 kJ/mol of that top, ωB97M-V at 25 °C settles it for all methods. Every method's barrier is along the path that is lowest by ωB97M-V, which needn't be its own lowest. Rates are Eyring's, with no tunnelling or recrossing. The continuum is that of pure water at 25 °C at every temperature, which is a rough stand-in for a hot or concentrated bath, and its own entropy is counted in the energy. Bringing molecules together costs a gas's entropy here, so a barrier from the separate reactants probably grows too fast with temperature, by roughly 15 kJ/mol in 100 K, and these rates give no reliable activation energy."}, "known_errors": "These calculations missed their check against measurements, in every method. On 31 measured rates of molecules in water, ωB97M-V's barriers are 13 kJ/mol (17%) off on average, which is over a hundredfold in rate. It orders 49 of 53 clearly different pairs of molecules' rates rightly, but its differences are about as far off as the measured ones are large. Against 19 etch rates of Si, Ge and their compounds, each taken as one site's barrier, it's 27 kJ/mol (30%) off, and orders only 16 of 21 clear pairs rightly, so it doesn't predict selectivities. Its 22 activation energies are 30 kJ/mol (51%) too low on average. No molecule tested an oxidation, fluoride's attack on Si, or any bond of Si or Ge but Si–O, and nothing tested HfO₂, ZrO₂, a low-k film or any III–V compound but AlN. For metals, ωB97M-V's barriers are 15 kJ/mol (29%) too low on average for eight exchanges on dissolved Al and Ga. Against nine etch rates of metals' oxides they are 44 (54%) too low, and order only 8 of 14 clear pairs rightly. The continuum alone hydrates a small ion too weakly, so with few waters the separate reactants lie too high, by tens of kJ/mol where there are none, and the levels above them are too low. The barrier can still be much higher, with so little water to carry a proton or hydrate the group that leaves. In our own tests, three new searches in place of the one, with an earlier and less thorough way of following them up, moved 102 barriers by 4 kJ/mol (6%) on average, 13 of them by over 10, and by at most 26. Converging and vibrating the structures again in a triple-zeta basis on every atom moved 21 smaller cases' barriers by 1.2 kJ/mol (1.4%) on average, and by at most 4. The forces leave out the grid's response. Adding it, on a finer grid, moved 34 structures' free energies by 0.3 kJ/mol on average (0.4% of a typical barrier), and by at most 3.", "separate_reactants": {"about": "The zero of every level is the cluster alone at 1 mol/L, and the etchant together with its waters at 1 mol/L, each in the continuum. Its metal has taken up no more water there, so the other levels include any that it then binds.", "cluster": {"centre": "Zr6", "centre's_charge": 1.84, "centre's_neighbours": [{"atoms": "Zr6–O5", "group": "O(Zr), which leaves", "length_ang": 1.965, "bond_order": 0.93, "charge": -0.84, "hydrogen_bonds_accepted": 0}, {"atoms": "Zr6–O7", "group": "OH", "length_ang": 2.01, "bond_order": 0.8, "charge": -0.86, "hydrogen_bonds_accepted": 1, "angle_from_the_leaving_atom": 103}, {"atoms": "Zr6–O8", "group": "OH", "length_ang": 1.994, "bond_order": 0.86, "charge": -0.87, "hydrogen_bonds_accepted": 0, "angle_from_the_leaving_atom": 111}, {"atoms": "Zr6–O9", "group": "OH", "length_ang": 1.986, "bond_order": 0.89, "charge": -0.86, "hydrogen_bonds_accepted": 0, "angle_from_the_leaving_atom": 114}], "highest_filled_eV": -10.892, "lowest_empty_eV": 0.507}, "etchant_with_its_waters": {"molecules": "F⁻", "highest_filled_eV": -10.196}}, "mechanism": "binding first: the metal takes a new group, beside its waters or in place of one, and the bond breaks afterwards", "lowest_path_found": [{"point": "the reactants' complex", "molecules": "Zr₂H₆O₇ + F⁻", "free_energy_at_25_C_kJ_per_mol": {"ωB97M-V": -44.4, "PBE0-D3(BJ)": -51.2, "r²SCAN-D4": -58.2, "LC-ωPBE-D3(BJ)": -41.9, "ωB97M-V in C-PCM": -58.6}, "energy_without_thermal_terms_by_ωB97M-V_kJ_per_mol": -71.9, "centre": "Zr6", "centre's_charge": 1.79, "centre's_neighbours": [{"atoms": "Zr6–O5", "group": "O(Zr), which leaves", "length_ang": 1.975, "bond_order": 0.89, "charge": -0.86, "hydrogen_bonds_accepted": 0}, {"atoms": "Zr6–O7", "group": "OH", "length_ang": 2.01, "bond_order": 0.83, "charge": -0.89, "hydrogen_bonds_accepted": 0, "angle_from_the_leaving_atom": 109}, {"atoms": "Zr6–O8", "group": "OH", "length_ang": 2.01, "bond_order": 0.82, "charge": -0.89, "hydrogen_bonds_accepted": 0, "angle_from_the_leaving_atom": 109}, {"atoms": "Zr6–O9", "group": "OH", "length_ang": 1.946, "bond_order": 1.0, "charge": -0.88, "hydrogen_bonds_accepted": 0, "angle_from_the_leaving_atom": 109}], "imaginary_modes_counted_as_real_per_cm": ["37i"]}, {"point": "saddle 1", "what": "Between the two ends of its descents, Zr6–F10 forms.", "unstable_mode_per_cm": "86i", "that_mode_mostly_changes": ["Zr6–F10"], "free_energy_at_25_C_kJ_per_mol": {"ωB97M-V": -27.4, "PBE0-D3(BJ)": -31.7, "r²SCAN-D4": -42.8, "LC-ωPBE-D3(BJ)": -22.1, "ωB97M-V in C-PCM": -37.0}, "energy_without_thermal_terms_by_ωB97M-V_kJ_per_mol": -66.4, "centre": "Zr6", "centre's_charge": 1.8, "centre's_neighbours": [{"atoms": "Zr6–O5", "group": "O(Zr), which leaves", "length_ang": 1.973, "bond_order": 0.89, "charge": -0.86, "hydrogen_bonds_accepted": 0}, {"atoms": "Zr6–O7", "group": "OH", "length_ang": 2.003, "bond_order": 0.84, "charge": -0.91, "hydrogen_bonds_accepted": 0, "angle_from_the_leaving_atom": 109}, {"atoms": "Zr6–O8", "group": "OH", "length_ang": 2.003, "bond_order": 0.83, "charge": -0.91, "hydrogen_bonds_accepted": 0, "angle_from_the_leaving_atom": 109}, {"atoms": "Zr6–O9", "group": "OH", "length_ang": 1.994, "bond_order": 0.89, "charge": -0.85, "hydrogen_bonds_accepted": 0, "angle_from_the_leaving_atom": 111}, {"atoms": "Zr6–F10", "group": "F", "length_ang": 3.07, "bond_order": 0.05, "charge": -0.74, "hydrogen_bonds_accepted": 3, "angle_from_the_leaving_atom": 91}]}, {"point": "intermediate 1", "what": "an intermediate with the bond whole, and a new group other than water on the metal", "molecules": "Zr₂H₆O₇F⁻", "free_energy_at_25_C_kJ_per_mol": {"ωB97M-V": -99.9, "PBE0-D3(BJ)": -93.6, "r²SCAN-D4": -107.2, "LC-ωPBE-D3(BJ)": -92.8, "ωB97M-V in C-PCM": -122.9}, "energy_without_thermal_terms_by_ωB97M-V_kJ_per_mol": -136.3, "centre": "Zr6", "centre's_charge": 1.77, "centre's_neighbours": [{"atoms": "Zr6–O5", "group": "O(Zr), which leaves", "length_ang": 2.008, "bond_order": 0.8, "charge": -0.86, "hydrogen_bonds_accepted": 0}, {"atoms": "Zr6–O7", "group": "OH", "length_ang": 2.046, "bond_order": 0.74, "charge": -0.92, "hydrogen_bonds_accepted": 0, "angle_from_the_leaving_atom": 120}, {"atoms": "Zr6–O8", "group": "OH", "length_ang": 2.045, "bond_order": 0.74, "charge": -0.92, "hydrogen_bonds_accepted": 0, "angle_from_the_leaving_atom": 119}, {"atoms": "Zr6–O9", "group": "OH", "length_ang": 2.08, "bond_order": 0.66, "charge": -0.9, "hydrogen_bonds_accepted": 1, "angle_from_the_leaving_atom": 92}, {"atoms": "Zr6–F10", "group": "F", "length_ang": 2.042, "bond_order": 0.59, "charge": -0.63, "hydrogen_bonds_accepted": 0, "angle_from_the_leaving_atom": 94}]}, {"point": "saddle 2", "what": "Between the two ends of its descents, Zr6–O5 breaks.", "unstable_mode_per_cm": "102i", "that_mode_mostly_changes": ["O5–Zr6"], "free_energy_at_25_C_kJ_per_mol": {"ωB97M-V": -3.5, "PBE0-D3(BJ)": -7.8, "r²SCAN-D4": -20.3, "LC-ωPBE-D3(BJ)": 3.2, "ωB97M-V in C-PCM": -14.7}, "energy_without_thermal_terms_by_ωB97M-V_kJ_per_mol": -51.5, "centre": "Zr6", "centre's_charge": 1.85, "centre's_neighbours": [{"atoms": "Zr6–O5", "group": "O(Zr), which leaves", "length_ang": 3.109, "bond_order": 0.08, "charge": -0.92, "hydrogen_bonds_accepted": 1}, {"atoms": "Zr6–O7", "group": "OH", "length_ang": 1.996, "bond_order": 0.84, "charge": -0.93, "hydrogen_bonds_accepted": 0, "angle_from_the_leaving_atom": 57}, {"atoms": "Zr6–O8", "group": "OH", "length_ang": 1.973, "bond_order": 0.9, "charge": -0.88, "hydrogen_bonds_accepted": 0, "angle_from_the_leaving_atom": 80}, {"atoms": "Zr6–O9", "group": "OH", "length_ang": 1.971, "bond_order": 0.91, "charge": -0.88, "hydrogen_bonds_accepted": 0, "angle_from_the_leaving_atom": 81}, {"atoms": "Zr6–F10", "group": "F", "length_ang": 1.975, "bond_order": 0.72, "charge": -0.56, "hydrogen_bonds_accepted": 0, "angle_from_the_leaving_atom": 165}]}, {"point": "the products' complex", "molecules": "ZrH₃O₄⁻ + ZrH₃O₃F", "free_energy_at_25_C_kJ_per_mol": {"ωB97M-V": -5.6, "PBE0-D3(BJ)": -13.9, "r²SCAN-D4": -21.7, "LC-ωPBE-D3(BJ)": -1.4, "ωB97M-V in C-PCM": -0.1}, "energy_without_thermal_terms_by_ωB97M-V_kJ_per_mol": -52.0, "centre": "Zr6", "centre's_charge": 1.87, "centre's_neighbours": [{"atoms": "Zr6–O5", "group": "OH(Zr), which leaves", "length_ang": 3.95, "bond_order": 0, "charge": -0.88, "hydrogen_bonds_accepted": 1}, {"atoms": "Zr6–O7", "group": "OH", "length_ang": 1.971, "bond_order": 0.91, "charge": -0.89, "hydrogen_bonds_accepted": 0}, {"atoms": "Zr6–O8", "group": "OH", "length_ang": 1.972, "bond_order": 0.91, "charge": -0.89, "hydrogen_bonds_accepted": 0}, {"atoms": "Zr6–O9", "group": "OH", "length_ang": 1.972, "bond_order": 0.91, "charge": -0.89, "hydrogen_bonds_accepted": 0}, {"atoms": "Zr6–F10", "group": "F", "length_ang": 1.983, "bond_order": 0.71, "charge": -0.57, "hydrogen_bonds_accepted": 0}]}], "barrier": {"at_25_C_kJ_per_mol": {"ωB97M-V": 96.4, "PBE0-D3(BJ)": 85.8, "r²SCAN-D4": 86.8, "LC-ωPBE-D3(BJ)": 96.0, "ωB97M-V in C-PCM": 122.8}, "range_over_the_methods_kJ_per_mol": 37.0, "that_range_as_percent_of_ωB97M-V's_barrier": 38, "by_ωB97M-V_it_runs": "from intermediate 1 to saddle 2", "its_parts_by_ωB97M-V_kJ_per_mol": {"energy_in_a_vacuum": 84.5, "the_continuum": 0.2, "zero_point_energy": 5.4, "thermal_enthalpy": -6.2, "minus_T_times_entropy": 12.4}, "the_same_rise_by_the_structures'_B3LYP-D4_kJ_per_mol": 88.7}, "rates": [{"celsius": 25, "barrier_by_ωB97M-V_kJ_per_mol": 96.4, "log10_of_the_rate_per_second_with_1_mol_per_L_of_etchant": {"ωB97M-V": -4.1, "PBE0-D3(BJ)": -2.2, "r²SCAN-D4": -2.4, "LC-ωPBE-D3(BJ)": -4.0, "ωB97M-V in C-PCM": -8.7}}, {"celsius": 80, "barrier_by_ωB97M-V_kJ_per_mol": 98.3, "log10_of_the_rate_per_second_with_1_mol_per_L_of_etchant": {"ωB97M-V": -1.7, "PBE0-D3(BJ)": -0.1, "r²SCAN-D4": -0.3, "LC-ωPBE-D3(BJ)": -1.6, "ωB97M-V in C-PCM": -5.5}}], "another_path": {"mechanism": "binding first: the metal takes a new group, beside its waters or in place of one, and the bond breaks afterwards", "points": ["the reactants' complex", "saddle 1", "intermediate 1", {"point": "saddle 3", "what": "Between the two ends of its descents, H14 moves from O7 to O5.", "unstable_mode_per_cm": "1146i", "that_mode_mostly_changes": ["O7–H14", "O5–H14"], "free_energy_at_25_C_kJ_per_mol": {"ωB97M-V": -1.1, "PBE0-D3(BJ)": -6.7, "r²SCAN-D4": -22.5, "LC-ωPBE-D3(BJ)": 1.7, "ωB97M-V in C-PCM": -13.1}, "energy_without_thermal_terms_by_ωB97M-V_kJ_per_mol": -32.2, "centre": "Zr6", "centre's_charge": 1.71, "centre's_neighbours": [{"atoms": "Zr6–O5", "group": "OH(Zr), which leaves", "length_ang": 2.258, "bond_order": 0.37, "charge": -0.87, "hydrogen_bonds_accepted": 0}, {"atoms": "Zr6–O7", "group": "OH", "length_ang": 2.257, "bond_order": 0.37, "charge": -0.87, "hydrogen_bonds_accepted": 1, "angle_from_the_leaving_atom": 62}, {"atoms": "Zr6–O8", "group": "OH", "length_ang": 2.034, "bond_order": 0.78, "charge": -0.91, "hydrogen_bonds_accepted": 0, "angle_from_the_leaving_atom": 93}, {"atoms": "Zr6–O9", "group": "O", "length_ang": 1.85, "bond_order": 1.47, "charge": -0.95, "hydrogen_bonds_accepted": 1, "angle_from_the_leaving_atom": 98}, {"atoms": "Zr6–F10", "group": "F", "length_ang": 2.023, "bond_order": 0.62, "charge": -0.62, "hydrogen_bonds_accepted": 0, "angle_from_the_leaving_atom": 149}], "other_changing_bonds": [{"atoms": "O5–H14", "length_ang": 1.177, "bond_order": 0.44}, {"atoms": "O7–H14", "length_ang": 1.255, "bond_order": 0.37}]}, {"point": "intermediate 2", "what": "an intermediate with the bond whole, and a new group other than water on the metal", "molecules": "Zr₂H₆O₇F⁻", "free_energy_at_25_C_kJ_per_mol": {"ωB97M-V": -54.7, "PBE0-D3(BJ)": -50.7, "r²SCAN-D4": -63.5, "LC-ωPBE-D3(BJ)": -48.3, "ωB97M-V in C-PCM": -67.6}, "energy_without_thermal_terms_by_ωB97M-V_kJ_per_mol": -94.1, "centre": "Zr6", "centre's_charge": 1.81, "centre's_neighbours": [{"atoms": "Zr6–O5", "group": "OH(Zr), which leaves", "length_ang": 2.228, "bond_order": 0.4, "charge": -0.83, "hydrogen_bonds_accepted": 0}, {"atoms": "Zr6–O7", "group": "OH", "length_ang": 2.015, "bond_order": 0.81, "charge": -0.9, "hydrogen_bonds_accepted": 0, "angle_from_the_leaving_atom": 88}, {"atoms": "Zr6–O8", "group": "OH", "length_ang": 1.987, "bond_order": 0.88, "charge": -0.9, "hydrogen_bonds_accepted": 0, "angle_from_the_leaving_atom": 85}, {"atoms": "Zr6–O9", "group": "OH", "length_ang": 2.02, "bond_order": 0.8, "charge": -0.9, "hydrogen_bonds_accepted": 0, "angle_from_the_leaving_atom": 87}, {"atoms": "Zr6–F10", "group": "F", "length_ang": 2.014, "bond_order": 0.64, "charge": -0.6, "hydrogen_bonds_accepted": 0, "angle_from_the_leaving_atom": 178}]}, {"point": "saddle 4", "what": "Between the two ends of its descents, Zr6–O5 breaks.", "unstable_mode_per_cm": "105i", "that_mode_mostly_changes": ["O5–Zr6"], "free_energy_at_25_C_kJ_per_mol": {"ωB97M-V": -7.2, "PBE0-D3(BJ)": -10.6, "r²SCAN-D4": -22.9, "LC-ωPBE-D3(BJ)": -1.3, "ωB97M-V in C-PCM": -10.3}, "energy_without_thermal_terms_by_ωB97M-V_kJ_per_mol": -49.4, "note": "By ωB97M-V, with the thermal terms, it lies under a neighbouring minimum, and so is no barrier from that side.", "centre": "Zr6", "centre's_charge": 1.84, "centre's_neighbours": [{"atoms": "Zr6–O5", "group": "OH(Zr), which leaves", "length_ang": 3.303, "bond_order": 0.05, "charge": -0.9, "hydrogen_bonds_accepted": 0}, {"atoms": "Zr6–O7", "group": "OH", "length_ang": 1.957, "bond_order": 0.95, "charge": -0.88, "hydrogen_bonds_accepted": 0, "angle_from_the_leaving_atom": 74}, {"atoms": "Zr6–O8", "group": "OH", "length_ang": 1.991, "bond_order": 0.89, "charge": -0.86, "hydrogen_bonds_accepted": 0, "angle_from_the_leaving_atom": 176}, {"atoms": "Zr6–O9", "group": "OH", "length_ang": 1.966, "bond_order": 0.93, "charge": -0.87, "hydrogen_bonds_accepted": 0, "angle_from_the_leaving_atom": 77}, {"atoms": "Zr6–F10", "group": "F", "length_ang": 1.989, "bond_order": 0.66, "charge": -0.6, "hydrogen_bonds_accepted": 0, "angle_from_the_leaving_atom": 70}]}, "the products' complex"], "barrier_at_25_C_kJ_per_mol": {"ωB97M-V": 98.8, "PBE0-D3(BJ)": 86.9, "r²SCAN-D4": 85.4, "LC-ωPBE-D3(BJ)": 94.5, "ωB97M-V in C-PCM": 122.8}}, "net_reaction": {"about": "That bond's reaction with the neutral reagent, between separate molecules in the continuum with no explicit water, each at 1 mol/L but for water, which is pure. Against eight measured equilibria, ωB97M-V's net reactions are 28 kJ/mol (109%) too favourable for the four in which HF replaces a borate's OH, and 6 (47%) off on average for the rest. Against the NBS tables (Wagman et al., J. Phys. Chem. Ref. Data 11, Suppl. 2, 1982), ωB97M-V in SMD hydrates a lone HF 14 kJ/mol (43%) too weakly, and a water 4 kJ/mol (16%) too strongly, which by itself makes the side with HF too high.", "smiles": "F + [OH][Zr]([OH])([OH])[O][Zr]([OH])([OH])[OH] >> [OH][Zr]([OH])([OH])[F] + [OH][Zr]([OH])([OH])[OH]", "free_energy_at_25_C_kJ_per_mol": {"ωB97M-V": -51.7, "PBE0-D3(BJ)": -47.3, "r²SCAN-D4": -50.2, "LC-ωPBE-D3(BJ)": -54.2, "CCSD(T)": -39.8, "ωB97M-V in C-PCM": -50.4}, "energy_without_thermal_terms_by_ωB97M-V_kJ_per_mol": -27.8}, "starts_in_the_search": 10315, "series": ["M(OH)₃–OM(OH)₃, in which what changes is the element M", "Zr(OH)₃–OZr(OH)₃ with each etchant"], "structures_ang": {"the separate cluster": ["O -2.193 0.197 0.410", "Zr -0.830 1.626 0.613", "O -0.705 2.315 2.484", "O -1.152 3.175 -0.607", "O 0.803 0.642 0.095", "Zr 1.154 -1.198 -0.498", "O -0.678 -2.026 -0.481", "O 2.355 -2.143 0.782", "O 2.017 -1.304 -2.283", "H -1.859 -0.671 0.086", "H -0.730 1.782 3.292", "H -1.416 3.128 -1.537", "H -1.011 -2.685 -1.108", "H 2.250 -2.194 1.743", "H 1.997 -0.644 -2.992"], "the reactants' complex": ["O 0.839 -2.045 -0.810", "Zr 1.116 -1.269 0.954", "O 0.592 -2.538 2.421", "O 3.042 -0.775 1.242", "O 0.014 0.362 1.106", "Zr -1.020 1.641 0.012", "O -2.780 1.993 0.916", "O -0.019 3.383 -0.061", "O -1.266 0.891 -1.767", "F -0.503 -1.276 -2.797", "H 0.305 -1.761 -1.625", "H 0.113 -3.371 2.300", "H 3.704 -0.664 0.545", "H -3.644 1.698 0.594", "H 0.481 3.707 -0.824", "H -0.973 0.024 -2.208"], "saddle 1": ["O 2.129 2.670 0.763", "Zr 0.460 1.876 -0.021", "O -0.934 3.319 -0.067", "O 0.770 1.067 -1.775", "O -0.169 0.385 1.112", "Zr -0.608 -1.521 0.846", "O -1.954 -1.687 -0.628", "O 1.044 -2.492 0.262", "O -1.331 -2.339 2.514", "F 0.287 -1.397 -2.089", "H 3.036 2.412 0.545", "H -1.606 3.440 -0.753", "H 0.592 0.083 -1.950", "H -1.416 -1.604 -1.450", "H 1.117 -2.279 -0.697", "H -1.417 -1.934 3.389"], "intermediate 1": ["O -1.589 -1.642 0.220", "Zr -0.955 -0.610 1.797", "O -0.064 -1.811 3.136", "O -2.473 0.335 2.712", "O 0.290 0.629 0.951", "Zr 1.087 0.941 -0.866", "O 0.378 2.459 -2.040", "O 2.688 -0.192 -1.443", "O -0.224 -0.402 -1.763", "F 2.462 2.295 -0.198", "H -1.176 -1.307 -0.621", "H 0.774 -2.277 3.006", "H -3.066 0.983 2.306", "H -0.375 2.274 -2.620", "H 2.517 -1.039 -1.879", "H -0.273 -0.634 -2.699"], "saddle 2": ["O 1.532 1.433 0.749", "Zr -0.234 0.644 1.446", "O -0.100 -1.385 1.749", "O -0.962 1.631 3.063", "O -1.366 0.794 -0.014", "Zr 0.065 -0.829 -2.246", "O -1.724 0.014 -2.513", "O 1.463 0.497 -1.822", "O 0.033 -2.218 -0.848", "F 0.569 -1.686 -3.953", "H 2.337 1.441 1.288", "H 0.479 -1.759 2.429", "H -1.795 2.121 3.097", "H -1.886 0.442 -1.628", "H 1.595 0.887 -0.921", "H -0.005 -2.028 0.125"], "the products' complex": ["O 3.011 0.666 -1.898", "Zr 1.481 0.333 -0.934", "O 1.052 -1.676 -0.981", "O -0.099 1.370 -1.735", "O 1.737 0.917 1.018", "Zr -1.966 -0.440 1.240", "O -0.545 0.353 2.351", "O -2.292 0.811 -0.248", "O -1.210 -2.079 0.446", "F -3.607 -0.789 2.299", "H -0.380 -2.045 -0.101", "H 1.560 -2.351 -1.451", "H -0.064 1.953 -2.506", "H 2.542 1.295 1.398", "H -1.555 1.082 -0.859", "H 0.336 0.597 1.960"], "saddle 3": ["O 1.929 1.148 -0.414", "Zr 0.391 0.798 -1.606", "O 0.837 -0.514 -3.053", "O -0.363 2.449 -2.446", "O -0.882 -0.023 -0.336", "Zr -0.310 -0.974 1.630", "O -2.190 0.273 1.578", "O 0.138 -2.754 0.753", "O 1.254 -0.034 1.931", "F -0.859 -1.613 3.469", "H 1.806 0.760 0.501", "H 1.374 -1.312 -2.939", "H -0.314 3.346 -2.085", "H -1.697 0.350 0.427", "H 1.044 -3.026 0.550", "H -2.160 1.125 2.039"], "intermediate 2": ["O 0.200 -3.332 -0.996", "Zr -0.146 -1.366 -1.342", "O 1.378 -0.544 -1.981", "O -1.664 -1.178 -2.674", "O -0.547 -0.311 0.446", "Zr 0.314 1.536 1.347", "O 0.375 0.577 3.118", "O 1.745 1.333 -0.017", "O -1.448 2.440 0.948", "F 1.104 3.234 2.086", "H 1.068 -3.754 -1.066", "H -1.983 2.214 0.174", "H -1.622 -0.649 -3.482", "H 0.842 -0.257 3.267", "H 1.701 0.686 -0.769", "H -1.318 -0.630 0.942"], "saddle 4": ["O 0.380 0.665 2.129", "Zr -1.117 -0.274 1.545", "O -2.201 -0.986 3.108", "O -2.180 0.990 0.306", "O -0.436 -1.789 0.368", "Zr 1.286 0.122 -1.704", "O 2.060 0.433 0.067", "O 2.349 1.154 -3.035", "O -0.539 0.831 -1.882", "F 1.426 -1.780 -2.269", "H 0.468 -2.131 0.420", "H -1.972 -0.871 4.041", "H -3.102 0.779 0.098", "H 1.491 0.543 0.892", "H 3.283 1.391 -2.938", "H -1.199 0.923 -1.146"]}, "run_times": ["search by a learned potential (OrbMol-v2) plus a model of solvation, 4 runs (15 to 16 atoms): 187 to 853 s each on 16 vCPUs (AMD EPYC, Intel Xeon).", "convergence of saddles, with the descents to their ends, by B3LYP-D4 in C-PCM water, in PySCF, 4 runs (16 atoms): 546 to 1,429 s each on 8 vCPUs (AMD EPYC, Intel Xeon).", "relaxation of the lowest candidates by B3LYP-D4 in C-PCM water, in PySCF, 5 runs (15 to 16 atoms): 233 to 834 s each on 8 vCPUs (AMD EPYC, Intel Xeon).", "vibrations by B3LYP-D4 in C-PCM water, in PySCF, 9 runs (15 to 16 atoms): 283 to 469 s each on 16 vCPUs (AMD EPYC, Intel Xeon).", "def2-TZVPD single points in PySCF, in four functionals in SMD water, and in ωB97M-V also in C-PCM and a vacuum, 13 runs (1 to 16 atoms): 8 to 677 s each on 4 vCPUs (AMD EPYC).", "relaxation of the lowest candidates by B3LYP-D4 in C-PCM water, in PySCF, 4 runs (1 to 9 atoms): 10 to 136 s each on 4 vCPUs (AMD EPYC).", "search by a learned potential (OrbMol-v2) plus a model of solvation, 3 runs (2 to 9 atoms): 11 to 240 s each on 4 vCPUs (AMD EPYC).", "vibrations by B3LYP-D4 in C-PCM water, in PySCF, 3 runs (2 to 9 atoms): 7 to 133 s each on 4 vCPUs (AMD EPYC)."]}